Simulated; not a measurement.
{"formula": "V2CrRh", "space_group": "P4/mmm", "property": "orbital make-up of the electronic states", "method": {"name": "r²SCAN, with Löwdin's projections of the states", "program": "our DFT code", "known_error": "In our tests on 61 crystals, our DFT code and VASP agreed within 0.05 eV on a centre and 1 point on a share nine times in ten, but another choice of orbitals often changes a share by 10 to 60% of itself, and typically moves a centre by 0.1 eV, or by 0.3 for an early metal's d and 0.7 for a metal's p."}, "notes": ["Our DFT code projects the states on free atoms' orbitals, made orthogonal by Löwdin's method, and our own script averages over energy, so counts and shares are approximate.", "A shell's centre is the mean energy of the middle 80% of its filled states, over all its element's atoms, and its marks are the means around their 10% and 90% points. Its count includes its share of the bonds, so a formally empty shell has one too.", "Energies are from the Fermi level, and states are counted down to −12 eV, or −17 for V 3d and Cr 3d. A shell may have gaps between its marks, so its centre is a mean and needn't be a level. Weight in a distant band can pull a mark far out, and the centre too.", "Densities of states are of both spins, and are converged to about 5%, except beside narrow peaks and in dips. Those at the Fermi level are averaged over about 0.1 eV, so beside a steep edge they take in its tail.", "The rest of the states lies in shells that aren't named, such as most elements' outer s, or in no orbital, as between the atoms. Most metals' empty p shells aren't projected on, so their neighbours' counts and shares take in part of that weight.", "The remaining notes are on the crystal's structure and ground state.", "r²SCAN puts the magnetic metals Cr, Fe and Co too low in energy beside many of their compounds, so one that has been made can seem unstable, most of all where that element is among its competing phases.", "r²SCAN can give a metal moments that are too large, or that the real one lacks, and can choose the wrong order."], "caution": "The crystal's structure or ground state is in some doubt; see the notes after the results.", "structure": {"cell": {"a": 2.954, "c": 6.023}, "sites": [["V", "2g", 0, 0, 0.2362], ["Cr", "1c", 0.5, 0.5, 0], ["Rh", "1d", 0.5, 0.5, 0.5]], "relaxed_in": "r²SCAN", "starting_structure": "a calculated one from the Alexandria database"}, "values": {"filled_shells": {"V 3d": {"electrons_per_atom": 3.8, "centre_eV": -2.17, "lower_mark_eV": -4.4, "upper_mark_eV": -0.4}, "Cr 3d": {"electrons_per_atom": 5.2, "centre_eV": -2.07, "lower_mark_eV": -3.7, "upper_mark_eV": -1.0}, "Rh 4d": {"electrons_per_atom": 8.3, "centre_eV": -3.63, "lower_mark_eV": -5.0, "upper_mark_eV": -1.6}}, "states_at_the_fermi_level_per_eV_per_atom": 0.66, "mean_states_per_eV_per_atom_in_ranges_from_the_fermi_level": {"−1.5 to 0 eV": 0.91, "−0.3 to 0 eV": 0.83, "0 to 0.3 eV": 0.75, "0 to 1.5 eV": 1.21}, "shares_at_the_fermi_level_percent": {"V 3d": 66, "Rh 4d": 16, "Cr 3d": 9, "the rest": 8}, "states_at_the_fermi_level_per_eV_per_atom_of_its_element": {"V 3d": 0.88, "Cr 3d": 0.24, "Rh 4d": 0.43}}, "ground_state": {"method": "r²SCAN", "program": "our DFT code", "energy_above_hull_meV_per_atom": 51, "magnetic_order": "ferrimagnetic"}, "notes_on_the_results": {"notes": ["Within 1.5 eV of the Fermi level the density of states, per eV and atom and averaged over about 0.1 eV, is highest (1.89) at the upper end of that range. Within 1.5 eV of the Fermi level it is lowest (0.45) at −0.60 eV.", "The remaining notes are on the crystal's structure and ground state.", "Against the structure on which the magnetic orders were first compared, the lowest one's relaxation strains the crystal by up to 1.2% and shifts atoms by up to 0.05 Å."]}, "run_times": {"this_property": ["Our DFT code, r²SCAN single point with density of states (4 atoms, 864 k-points, 5,324-point k-mesh for the density of states, spin-polarised): 56 s on 4 vCPUs (AMD EPYC)."]}}